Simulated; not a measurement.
{"formula": "Sc2Al", "space_group": "P6_3/mmc", "property": "surface energy and work function", "of": {"face": "(1 1 -2 0)", "termination": "Sc2Al, with Sc2Al at 2.45 Å beneath it as cut"}, "method": {"name": "r²SCAN on a slab", "program": "dft", "known_error": "In our r²SCAN tests on four faces of Fe and Ni, work functions were 0.25 to 1.0 eV too low, and Fe's mean surface energy matched measurement; other magnets' are untested."}, "notes": ["The slab was started in the crystal's magnetic order, and no other was tried at the face.", "The surface stress is rough: in our test on one face of a metal, it went from 0.8 to 1.9 N/m with the mesh and the thickness.", "The moments are sizes, for each element's outermost atoms, however deep those lie. Each is within a sphere whose radius is about 0.4 of its atom's shortest bond, so a change in that bond at the face changes the value by that alone.", "The cut breaks 23.0 Sc–Al (2.82 to 3.22 Å) and 15.3 Sc–Sc (3.22 Å) bonds per nm², for the two new faces together.", "The slab is bare and stoichiometric. A learned potential (PET-OMat) chose its cut and starting positions, from which r²SCAN relaxed it. A reconstruction may have been missed, and no other thickness was tried."], "caution": "The crystal's structure or ground state is in some doubt; see the notes after the results.", "values": {"surface_energy_J_per_m2": 1.28, "work_function_eV": 3.72, "tensile_surface_stress_averaged_over_directions_N_per_m": 1.3, "outer_atoms_move_out_from_slab_middle_A": {"Sc": {"least": -0.17, "greatest": 0.18}, "Al": -0.09}, "moment_within_spheres_of_topmost_atoms_μB": {"Sc": 0.32}, "their_moment_within_spheres_in_the_crystal_μB": {"Sc": 0.26}}, "structure": {"cell": {"a": 4.891, "c": 6.167}, "sites": [["Sc", "2a", 0, 0, 0], ["Sc", "2c", "1/3", "2/3", 0.25], ["Al", "2d", "1/3", "2/3", 0.75]], "relaxed_in": "r²SCAN", "starting_structure": "a calculated one from the Materials Project", "slab": {"atoms": 30, "thickness_A": 12.2, "surface_cell": {"a": 6.17, "b": 8.47, "gamma": 90.0}}}, "ground_state": {"method": "r²SCAN", "program": "dft", "energy_above_hull_meV_per_atom": 0, "magnetic_order": "ferromagnetic", "kind_of_order_is_decided_in_this_method": false}, "notes_on_the_results": {"notes": ["The remaining notes are on the crystal's structure and ground state.", "The magnetic order is undecided, since the lowest states are too close to rank with confidence. DFT often gives a metal weak moments that the real one lacks, so this one's may not be real."]}, "run_times": {"this_property": ["The learned potential PET-OMat, first guess at the structure, which DFT may not use (6 atoms): 10 s on 4 vCPUs (AMD EPYC).", "The learned potential PET-OMat, screening and relaxations of candidate slabs, 3 runs (at most 96 atoms): from 21 s (1 face) to 2.9 min (13 faces) on 16 vCPUs, summing to 3.7 min.", "r²SCAN relaxation in a fixed cell, 6 runs (spin-polarised, cell with vacuum): from 22 s (12 atoms, 64 k-points, 4 steps) to 2.8 min (36 atoms, 24 k-points, 5 steps) on 16 vCPUs (AMD EPYC), summing to 7.5 min.", "r²SCAN single point, 3 runs (spin-polarised): from 29 s (6 atoms, 1,584 k-points) to 13 min (30 atoms, 63 k-points, cell with vacuum) on 4 vCPUs, summing to 15 min.", "r²SCAN single point, 7 runs (spin-polarised): from 27 s (12 atoms, 144 k-points, cell with vacuum) to 2.1 min (36 atoms, 54 k-points, cell with vacuum) on 16 vCPUs (AMD EPYC), summing to 6.8 min.", "Together these used 5.8 vCPU-hours.", "These runs were for 5 cuts of its faces together."]}}